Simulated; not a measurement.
{"formula": "Rb2BaCdF6", "space_group": "P2_1/c", "property": "relaxed structure and formation energy", "method": {"name": "r²SCAN", "program": "dft", "known_error": "On oxides and halides in our tests, it missed measured formation enthalpies by 0.07 eV per atom and volumes by 1% on average. Its competing phases and elements may have used any of our builds. Put on one zero, their energies agreed within 0.13 meV per atom in nine of ten, but about one magnetic run in fifty ended in another state."}, "notes": ["A learned potential took the relaxation's first steps, and DFT finished it. No distortion of lower symmetry was looked for, except any that an order of spins or orbitals brings, so the crystal may be unstable against one.", "The hull is built from a list of measured and predicted phases of these elements, in the same method. Most of those were relaxed by a learned potential and then loosely by DFT, which in a few left the potential's cell as it was.", "A label such as F1 counts that element's sites, in the structure's order.", "The formation energy is relative to bcc Rb, bcc Ba, hcp Cd and F₂ molecules.", "Our list of phases has no other structure of this formula, so none was compared.", "The gap of a halide in r²SCAN is typically 25 to 35% too narrow, by our tests."], "structure": {"cell": {"a": 6.497, "b": 6.645, "c": 11.212, "beta": 124.61}, "sites": [["Rb", "4e", 0.2657, 0.0456, 0.751], ["Ba", "2a", 0, 0, 0], ["Cd", "2d", 0.5, 0, 0.5], ["F", "4e", 0.1758, 0.0354, 0.2688], ["F", "4e", 0.2746, 0.6946, 0.0479], ["F", "4e", 0.3627, 0.2264, 0.0531]], "relaxed_in": "r²SCAN", "before_relaxation": {"source": "a calculated one from the Alexandria database", "space_group": "P2_1/c", "cell": {"a": 6.597, "b": 6.751, "c": 11.421, "beta": 124.68}, "sites": [["Rb", "4e", 0.2634, 0.0439, 0.7504], ["Ba", "2a", 0, 0, 0], ["Cd", "2d", 0.5, 0, 0.5], ["F", "4e", 0.1751, 0.0368, 0.2677], ["F", "4e", 0.2715, 0.6935, 0.0472], ["F", "4e", 0.3629, 0.2243, 0.0526]]}}, "values": {"formation_energy_eV_per_atom": -3.135, "energy_above_hull_meV_per_atom": 55, "cohesive_energy_eV_per_atom": 4.12, "band_gap_eV": 5.51, "gap_is_direct": false, "least_direct_gap_eV": 5.86, "density_g_per_cm3": 4.46, "volume_Å3_per_atom": 19.92, "magnetic_order": "none", "dimensions_of_bonding": 3, "is_polar": false, "nearest_neighbours_Å": {"Cd–F": 2.24, "Ba–F": 2.55, "Rb–F": 2.8}, "neighbours": {"Rb": "8 F at 2.80 to 3.34 Å [1 more F at 3.80 Å]", "Ba": "6 F (2 at 2.55 and 4 at 2.56 Å) [BaF₆ octahedron, angles 86 to 94°]", "Cd": "6 F (4 at 2.24 and 2 at 2.25 Å) [CdF₆ octahedron]", "F1": "1 Cd at 2.24 Å, 1 Ba at 2.56 Å and 2 Rb at 2.80 and 2.88 Å", "F2": "1 Cd at 2.24 Å, 1 Ba at 2.55 Å and 3 Rb (1 at 2.81, 1 at 3.06 and 1 at 3.34 Å)", "F3": "1 Cd at 2.25 Å, 1 Ba at 2.56 Å and 3 Rb (1 at 2.81, 1 at 3.03 and 1 at 3.30 Å)"}, "shortest_distances_of_other_pairs_Å": {"Rb–Cd": 3.79, "Rb–Ba": 3.81}, "lowest_mixture_of_other_formulas": [{"formula": "Rb2CdF4", "space_group": "I4/mmm", "share_of_atoms": 0.7, "formation_energy_eV_per_atom": -2.763, "structure_is_by_analogy": true}, {"formula": "BaF2", "space_group": "Fm-3m", "share_of_atoms": 0.3, "formation_energy_eV_per_atom": -4.183, "structure_is_from": "the Materials Project"}], "energy_above_that_mixture_meV_per_atom": 55}, "notes_on_the_results": {"notes": ["Through its 6 F, Ba shares corners with 6 Cd. Through its 6 F, Cd shares corners with 6 Ba. That count leaves out Rb.", "No moments survive from a start with parallel spins.", "The band gap is indirect, from the zone-boundary point k = (0.5, 0, 0) to Γ. The least direct gap lies at Γ. Here k is in the reciprocal axes of the conventional cell."]}, "run_times": {"relaxation_and_ground_state": ["The learned potential PET-MAD, first guess at the structure, which DFT may not use (20 atoms): 12 s on 4 vCPUs (Intel Xeon).", "r²SCAN single point (20 atoms, 24 k-points, spin-polarised): 26 s on 4 vCPUs (Intel Xeon).", "r²SCAN single point (20 atoms, 96 k-points): 17 s on 16 vCPUs (Intel Xeon).", "r²SCAN relaxation (20 atoms, 24 k-points, 4 steps): 15 s on 16 vCPUs (Intel Xeon).", "r²SCAN single point with band energies, 2 runs (20 atoms, 24 k-points): 7 s (bands at 30 k-points) and 12 s (bands at 79 k-points) on 16 vCPUs.", "Together these used 16 vCPU-minutes."]}}